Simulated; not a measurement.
{"formula": "ScTa2O6", "space_group": "P321", "property": "band gap", "method": {"name": "HSE06, without phonons or spin–orbit coupling", "program": "dft", "known_error": "In our tests HSE06 and r²SCAN disagreed on which magnets are half-metals, as on Co₂MnSi and Co₂FeSi, and we have no test of one spin's gap against measurement."}, "notes": ["HSE06 exaggerates a metal's splitting of the spins, and can make a half-metal of one that really has no such gap, or no moments.", "The calculation keeps the crystal's symmetry, so it could miss a gap that needs orbitals or charges to order, or atoms to pair.", "Spin–orbit coupling, which is left out, can open a gap in a partly filled 4d or 5d shell.", "An atomic sphere holds only a third to three quarters of a 4d or 5d ion's spin.", "The remaining notes are on the crystal's structure and ground state.", "Without a U, r²SCAN can turn an insulating oxide or halide with moments into a metal.", "r²SCAN can give a metal moments that are too large, or that the real one lacks, and can choose the wrong order."], "values": {"band_gap_eV": 0.0, "gap_of_one_spin_eV": 5.15, "sizes_of_the_largest_moments_within_atomic_spheres_μB": {"Ta": 0.28}}, "structure": {"cell": {"a": 8.858, "c": 4.58}, "sites": [["Sc", "1a", 0, 0, 0], ["Sc", "2d", "1/3", "2/3", 0.4942], ["Ta", "3e", 0.6423, 0, 0], ["Ta", "3f", 0.3097, 0, 0.5], ["O", "6g", 0.1006, 0.5382, 0.743], ["O", "6g", 0.1099, 0.8752, 0.7661], ["O", "6g", 0.2066, 0.7778, 0.2619]], "relaxed_in": "r²SCAN", "starting_structure": "a calculated one from the Alexandria database"}, "ground_state": {"method": "r²SCAN", "program": "dft", "energy_above_hull_meV_per_atom": 101, "band_gap_eV": 0.0, "band_gap_with_spin_orbit_eV": 0.0, "magnetic_order": "ferromagnetic"}, "notes_on_the_results": {"notes": ["It is a half-metal in HSE06: the minority spin has a gap of 5.15 eV, with the Fermi level about 4.9 eV above the gap's lower edge.", "In r²SCAN it isn't a half-metal.", "The remaining notes are on the crystal's structure and ground state.", "The ground state's Fermi level lies about 0.5 eV above a gap of about 3.6 eV, with 3 electrons between them for every 27 atoms."]}, "run_times": {"this_property": ["HSE06 single point with band energies, 2 runs (27 atoms, 45 k-points, bands at 10 k-points, spin-polarised): 17 to 18 min each on 16 vCPUs.", "PBEsol+U single point, 2 runs (27 atoms, 16 k-points, spin-polarised): 8 to 11 s each on 4 vCPUs (AMD EPYC).", "PBEsol+U search for the lowest filling of the orbitals (27 atoms, 16 k-points, spin-polarised, light settings): 2.5 min on 4 vCPUs (Intel Xeon 6975P-C).", "Together these used 9.7 vCPU-hours."]}}